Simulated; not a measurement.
{"formula": "BaPdTe", "space_group": "I4_1md", "property": "self-trapping of a carrier as a small polaron", "of": {"carrier": "hole"}, "method": {"name": "r²SCAN+rVV10 supercell at one k-point, searched from several distortions in PBEsol, with the carrier's self-interaction avoided by taking its energy from an orbital of the distorted, neutral cell and its forces from a run with a twentieth of it", "program": "VASP 6.6.1, with our DFT code for the permittivities", "known_error": "In 34 cases in oxides and halides, of which only three were free holes, it agreed with measurement on whether a carrier traps itself."}, "notes": ["A starting distortion around a single atom was calculated for Pd and Te, and for no other element. Much of the valence-band top lies on Pd.", "The values leave out spin–orbit coupling.", "The remaining notes are on the crystal's structure and ground state.", "Without spin–orbit coupling, a narrow gap in r²SCAN+rVV10 of a compound of Sb, Te, Hg or Tl can be too wide as well as too narrow."], "structure": {"cell": {"a": 4.625, "c": 16.292}, "sites": [["Ba", "4a", 0, 0, 0], ["Pd", "4a", 0, 0, 0.4178], ["Te", "4a", 0, 0, 0.584]], "relaxed_in": "r²SCAN+rVV10", "starting_structure": "a calculated one from the Alexandria database"}, "values": {"trapping_energy_eV": 0.0}, "ground_state": {"method": "r²SCAN+rVV10", "program": "our DFT code", "energy_above_hull_meV_per_atom": 60, "magnetic_order": "none"}, "notes_on_the_results": {"notes": ["The supercell has 54 atoms, and its images lie 12.8 Å apart. In that cell, at one mean-value k-point, away from Γ, VASP relaxed three starting distortions with PBEsol, in which none bound the hole, and then the likeliest of them with r²SCAN+rVV10. In r²SCAN+rVV10, at that k-point, the undistorted cell's highest filled orbital is 64% on Pd, 24% on Te and 12% on Ba, counting only what lies within spheres about the atoms.", "No self-trapped hole was found. From the likeliest starting structure it spread too far to count as localised in both functionals, even when the forces that it exerts on the atoms were artificially increased. So the trapping energy is given as 0. A large polaron, wider than the cell, isn't ruled out.", "The remaining notes are on the crystal's structure and ground state.", "Another structure of this formula, one from Alexandria in space group P6_3/mmc, lies 11 meV per atom below the crystal."]}, "run_times": {"this_property": ["Our DFT code, r²SCAN single point, 2 runs (6 atoms): 8 s (75 k-points) and 12 s (243 k-points) on 4 vCPUs (AMD EPYC).", "Our DFT code, r²SCAN single point with band energies, 2 runs (6 atoms, 147 k-points): 10 s (bands at 9 k-points) and 23 s (bands at 87 k-points) on 4 vCPUs (AMD EPYC).", "Our DFT code, r²SCAN DFPT Γ-point phonons, permittivity and Born charges with their ground state (6 atoms, 243 k-points, further k-points of its own for the field's response): 82 s on 16 vCPUs (AMD EPYC)."]}}